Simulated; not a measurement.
{"formula": "Th3In5", "space_group": "Cmcm", "property": "electric field gradients and quadrupole couplings", "method": {"name": "r²SCAN", "program": "dft", "known_error": "In our tests on 74 crystals, 83 quadrupole couplings of various elements lay typically 10% from the measured ones, and within 25% four times in five, though small ones can be far off."}, "notes": ["The gradients are for atoms at rest. Vzz is the tensor's principal value of largest size. A coupling is the size of eQVzz/h, for the isotope's tabulated quadrupole moment Q (Stone, IAEA, INDC(NDS)-0833, 2021). A site's number counts its element's sites in the structure's order.", "Spin–orbit coupling is left out, which can move the gradients at and beside Th and In. In our tests it moved some heavy elements' by next to nothing, and Bi's in Bi₂Se₃ by over half.", "We haven't compared a gradient at Th1 and Th2 with measurement, so the known error doesn't cover it."], "caution": "Some of these results are doubtful; see the notes after them.", "structure": {"cell": {"a": 10.309, "b": 8.279, "c": 10.412}, "sites": [["Th", "4c", 0, 0.1338, 0.25], ["Th", "8e", 0.2943, 0, 0], ["In", "4c", 0, 0.52, 0.25], ["In", "8f", 0, 0.1915, 0.5513], ["In", "8g", 0.2085, 0.7848, 0.25]], "relaxed_in": "r²SCAN", "starting_structure": "a calculated one from the Materials Project"}, "values": {"sites": {"Th1": {"Vzz_1e21_V_per_m2": 3.8, "asymmetry": 0.45, "isotope": "229Th", "quadrupole_coupling_size_MHz": 285, "highest_NQR_line_MHz": 82.5}, "Th2": {"Vzz_1e21_V_per_m2": 7.37, "asymmetry": 0.51, "isotope": "229Th", "quadrupole_coupling_size_MHz": 554, "highest_NQR_line_MHz": 159}, "In1": {"Vzz_1e21_V_per_m2": -5.67, "asymmetry": 0.29, "Vzz_axis": "along c", "isotope": "115In", "quadrupole_coupling_size_MHz": 106, "highest_NQR_line_MHz": 17.5}, "In2": {"Vzz_1e21_V_per_m2": 7.76, "asymmetry": 0.28, "Vzz_axis": "towards a neighbouring In", "isotope": "115In", "quadrupole_coupling_size_MHz": 145, "highest_NQR_line_MHz": 24.0}, "In3": {"Vzz_1e21_V_per_m2": 6.37, "asymmetry": 0.45, "Vzz_axis": "at 56° to its shortest bond (to In)", "isotope": "115In", "quadrupole_coupling_size_MHz": 119, "highest_NQR_line_MHz": 19.5}}}, "ground_state": {"method": "r²SCAN", "program": "dft", "energy_above_hull_meV_per_atom": 0, "magnetic_order": "none"}, "notes_on_the_results": {"notes": ["By Löwdin's projections, In1's p orbital along the axis of Vzz holds 0.75 electrons, and the two across it 0.67 each on average; In2's p orbital along the axis of Vzz holds 0.65 electrons, and the two across it 0.76 each on average; In3's p orbital along the axis of Vzz holds 0.66 electrons, and the two across it 0.77 each on average. These counts move charge from anions to cations, so they compare only between sites with like neighbours, and to about 0.03 electron. In our tests an imbalance of under 0.2 electron followed the gradient poorly.", "At Th1 and Th2, a coarser mesh of k-points may change the gradient by up to a quarter, or by 0.04 × 10²¹ V/m² where it is small."]}, "run_times": {"this_property": ["r²SCAN single point with electric field gradients, 2 runs (16 atoms): 17 s (192 k-points) and 32 s (500 k-points) on 16 vCPUs (AMD EPYC).", "r²SCAN single point (16 atoms, 192 k-points): 18 s on 16 vCPUs (AMD EPYC).", "Together these used 18 vCPU-minutes."]}}